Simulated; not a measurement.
{"formula": "Ce2Ni3ZnSi4", "space_group": "P-4m2", "property": "orbital make-up of the electronic states", "method": {"name": "r²SCAN, with Löwdin's projections of the states", "program": "our DFT code", "known_error": "In our tests on 61 crystals, our DFT code and VASP agreed within 0.05 eV on a centre and 1 point on a share nine times in ten, but another choice of orbitals often changes a share by 10 to 60% of itself, and typically moves a centre by 0.1 eV, or by 0.3 for an early metal's d and 0.7 for a metal's p."}, "notes": ["Our DFT code projects the states on free atoms' orbitals, made orthogonal by Löwdin's method, and our own script averages over energy, so counts and shares are approximate.", "A shell's centre is the mean energy of the middle 80% of its filled states, over all its element's atoms, and its marks are the means around their 10% and 90% points. Its count includes its share of the bonds, so a formally empty shell has one too.", "In our tests against measurement (in arXiv:1505.05245 and arXiv:2007.11150), r²SCAN put the d states of Zn and Cd 1.6 to 3.2 eV too high.", "Energies are from the Fermi level, and states are counted down to −12 eV, or −17 for Ce 5d, Zn 3d and Si 3p. A shell may have gaps between its marks, so its centre is a mean and needn't be a level. Weight in a distant band can pull a mark far out, and the centre too.", "Densities of states are of both spins, and are converged to about 5%, except beside narrow peaks and in dips. Those at the Fermi level are averaged over about 0.1 eV, so beside a steep edge they take in its tail.", "The rest of the states lies in shells that aren't named, such as most elements' outer s, or in no orbital, as between the atoms. Most metals' empty p shells aren't projected on, so their neighbours' counts and shares take in part of that weight.", "The d shell of Ce is wide enough to take in part of the neighbours' states, so its weight in the filled states and at the Fermi level can be too high.", "These states are calculated without spin–orbit coupling, which would split Ce 4f.", "The remaining notes are on the crystal's structure and ground state.", "r²SCAN leaves the 4f electron of trivalent Ce at the Fermi level, which can make an insulator a metal. A partly filled 4f shell has several states in r²SCAN, and a calculation can end in one that is up to 0.1 eV per atom above the lowest."], "caution": "The crystal's structure or ground state is in some doubt; see the notes after the results.", "values": {"filled_shells": {"Ce 5d": {"electrons_per_atom": 2.7, "centre_eV": -3.01, "lower_mark_eV": -8.2, "upper_mark_eV": -0.6}, "Ce 4f": {"electrons_per_atom": 1.1, "centre_eV": -0.65, "lower_mark_eV": -2.7, "upper_mark_eV": -0.1}, "Ni 3d": {"electrons_per_atom": 8.8, "centre_eV": -2.38, "lower_mark_eV": -3.9, "upper_mark_eV": -1.1}, "Zn 3d": {"electrons_per_atom": 9.9, "centre_eV": -7.8, "lower_mark_eV": -8.4, "upper_mark_eV": -7.3}, "Si 3p": {"electrons_per_atom": 3.0, "centre_eV": -3.34, "lower_mark_eV": -6.7, "upper_mark_eV": -0.9}}, "states_at_the_fermi_level_per_eV_per_atom": 0.68, "mean_states_per_eV_per_atom_in_ranges_from_the_fermi_level": {"−1.5 to 0 eV": 0.77, "−0.3 to 0 eV": 0.57, "0 to 0.3 eV": 0.77, "0 to 1.5 eV": 1.86}, "shares_at_the_fermi_level_percent": {"Ce 4f": 55, "Ni 3d": 16, "Si 3p": 13, "Ce 5d": 12, "the rest": 5}, "states_at_the_fermi_level_per_eV_per_atom_of_its_element": {"Ce 5d": 0.4, "Ce 4f": 1.87, "Ni 3d": 0.36, "Zn 3d": 0.018, "Si 3p": 0.21}}, "structure": {"cell": {"a": 4.045, "c": 9.626}, "sites": [["Ce", "2g", 0, 0.5, 0.2564], ["Ni", "1a", 0, 0, 0], ["Ni", "2g", 0, 0.5, 0.6188], ["Zn", "1b", 0.5, 0.5, 0], ["Si", "1c", 0.5, 0.5, 0.5], ["Si", "1d", 0, 0, 0.5], ["Si", "2g", 0, 0.5, 0.8605]], "relaxed_in": "r²SCAN", "starting_structure": "a calculated one from the Alexandria database"}, "ground_state": {"method": "r²SCAN", "program": "our DFT code", "energy_above_hull_meV_per_atom": 0, "magnetic_order": "antiferromagnetic"}, "notes_on_the_results": {"notes": ["Within 1.5 eV of the Fermi level the density of states, per eV and atom and averaged over about 0.1 eV, is highest (4.57) at +1.05 eV. It stays above half of that from +0.83 to +1.23 eV. Within 1.5 eV of the Fermi level it is lowest (0.55) at −0.25 eV.", "The remaining notes are on the crystal's structure and ground state.", "Only some starts reach its moments, and DFT often gives such a metal moments that the real one lacks, so this one's may not be real."]}, "run_times": {"this_property": ["Our DFT code, r²SCAN single point with density of states (20 atoms, 144 k-points, 1,008-point k-mesh for the density of states, spin-polarised): 16 min on 16 vCPUs (Intel Xeon)."]}}